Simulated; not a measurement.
{"formula": "La2Fe5Si4", "space_group": "Fmmm", "property": "Bader charges", "method": {"name": "r²SCAN, with Bader's analysis of the density", "program": "our DFT code", "known_error": "In our tests on over 100 crystals, our DFT code's and VASP's mean charges of an element differed by 0.01 e in the median, and by about 0.3 e at most, in perchlorates, where our DFT code's match a calculation with all the electrons."}, "notes": ["Sites are numbered by element in the order of the structure's list, and are given only where an element's atoms differ by 0.05 e or more.", "A Bader charge is not an oxidation state: in a salt it's usually smaller, and in an alloy it also counts how the atoms share the space.", "Our own script averages the atoms' charges, and gives any maximum of the density on a bond between two like atoms of a non-metal or metalloid to those atoms.", "Electrons between the atoms, as in an electride, count as an atom's unless the density has a maximum there.", "The remaining notes are on the crystal's structure and ground state.", "r²SCAN puts the magnetic metals Cr, Fe and Co too low in energy beside many of their compounds, so one that has been made can seem unstable, most of all where that element is among its competing phases.", "r²SCAN can give a metal moments that are too large, or that the real one lacks, and can choose the wrong order."], "structure": {"cell": {"a": 5.598, "b": 9.743, "c": 13.489}, "sites": [["La", "8i", 0, 0, 0.3632], ["Fe", "4a", 0, 0, 0], ["Fe", "8e", 0.25, 0.25, 0], ["Fe", "8f", 0.25, 0.25, 0.25], ["Si", "16m", 0, 0.1504, 0.1325]], "relaxed_in": "r²SCAN", "starting_structure": "a guess, made by putting other elements into a known structure and scaling its cell"}, "values": {"mean_charges_e": {"La": 1.47, "Fe": -0.15, "Si": -0.54}, "charges_of_unlike_sites_e": {"Fe1": -0.33, "Fe2": 0.01, "Fe3": -0.22}, "mean_basin_volumes_Å3": {"La": 21.1, "Fe": 14.5, "Si": 17.3}}, "ground_state": {"method": "r²SCAN", "program": "our DFT code", "energy_above_hull_meV_per_atom": 127, "magnetic_order": "ferrimagnetic"}, "run_times": {"this_property": ["Our DFT code, r²SCAN single point with Bader charges (11 atoms, 500 k-points, spin-polarised): 55 s on 16 vCPUs (AMD EPYC)."]}}